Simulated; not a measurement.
{"formula": "Rb2Ce3S6", "space_group": "C2/m", "property": "Bader charges", "method": {"name": "r²SCAN+rVV10, with Bader's analysis of the density", "program": "our DFT code", "known_error": "In our tests on over 100 crystals, our DFT code's and VASP's mean charges of an element differed by 0.01 e in the median, and by about 0.3 e at most, in perchlorates, where our DFT code's match a calculation with all the electrons."}, "notes": ["A Bader charge is not an oxidation state: in a salt it's usually smaller, and in an alloy it also counts how the atoms share the space.", "Our own script averages the atoms' charges, and gives any maximum of the density on a bond between two like atoms of a non-metal or metalloid to those atoms.", "Electrons between the atoms, as in an electride, count as an atom's unless the density has a maximum there.", "The remaining notes are on the crystal's structure and ground state.", "r²SCAN leaves the 4f electron of trivalent Ce at the Fermi level, which can make an insulator a metal. A partly filled 4f shell has several states in r²SCAN, and a calculation can end in one that is up to 0.1 eV per atom above the lowest.", "r²SCAN+rVV10 can give a metal moments that are too large, or that the real one lacks, and can choose the wrong order."], "caution": "The crystal's structure or ground state is in some doubt; see the notes after the results.", "structure": {"cell": {"a": 7.211, "b": 12.484, "c": 8.042, "beta": 107.3}, "sites": [["Rb", "4g", 0, 0.1672, 0], ["Ce", "2c", 0, 0, 0.5], ["Ce", "4h", 0, 0.3343, 0.5], ["S", "4i", 0.267, 0, 0.309], ["S", "8j", 0.2283, 0.1681, 0.6901]], "relaxed_in": "r²SCAN+rVV10", "starting_structure": "a calculated one from the Alexandria database"}, "values": {"mean_charges_e": {"Rb": 0.82, "Ce": 1.94, "S": -1.25}, "mean_basin_volumes_Å3": {"Rb": 29.1, "Ce": 19.8, "S": 35.1}}, "ground_state": {"method": "r²SCAN+rVV10", "program": "our DFT code", "energy_above_hull_meV_per_atom": 21, "magnetic_order": "ferromagnetic", "kind_of_order_is_decided_in_this_method": false}, "notes_on_the_results": {"notes": ["The basins leave out 5% of the cell, where the density is under 0.001 electrons per bohr³.", "The remaining notes are on the crystal's structure and ground state.", "The magnetic order is undecided, since the lowest states are too close to rank with confidence."]}, "run_times": {"this_property": ["Our DFT code, r²SCAN+rVV10 single point with Bader charges (11 atoms, 288 k-points, spin-polarised): 3.9 min on 16 vCPUs (Intel Xeon)."]}}